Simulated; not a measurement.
{"formula": "BaVS3", "space_group": "Cc", "property": "surface energy and band edges", "of": {"face": "(1 1 0)", "terminations": ["Ba, with S at 0.13 Å beneath it as cut", "Ba, with S at 0.32 Å beneath it as cut"]}, "method": {"name": "r²SCAN on a slab", "program": "dft"}, "notes": ["The cut breaks 14.9 Ba–S (3.23 to 3.57 Å) bonds per nm², for the two new faces together.", "The slab's two sides differ, so its energy and stress are their means, and any pair of numbers is in the order of the terminations.", "The slab is bare and stoichiometric. A learned potential (PET-OMat) chose its cut.", "The remaining notes are on the crystal's structure and ground state.", "r²SCAN can choose the wrong magnetic order, or give one to a crystal that really has none."], "caution": "Some of these results are doubtful; see the notes after them.", "structure": {"cell": {"a": 6.882, "b": 11.819, "c": 5.922, "beta": 99.84}, "sites": [["Ba", "4a", 0, 0.1703, 0], ["V", "4a", 0.0161, 0.457, 0.6855], ["S", "4a", 0.017, 0.2975, 0.5146], ["S", "4a", 0.2461, 0.4381, 0.0302], ["S", "4a", 0.2834, 0.0593, 0.4337]], "relaxed_in": "r²SCAN", "starting_structure": "a calculated one from the Materials Project", "slab": {"atoms": 60, "thickness_A": 17.6, "surface_cell": {"a": 8.65, "b": 9.42, "gamma": 81.8}}}, "values": {"mean_surface_energy_J_per_m2": null, "ionisation_energy_eV": null, "electron_affinity_eV": null}, "ground_state": {"method": "r²SCAN", "program": "dft", "energy_above_hull_meV_per_atom": 6, "magnetic_order": "ferromagnetic"}, "notes_on_the_results": {"notes": ["As cut, the slab has an electric field inside, from a polar cut or from charge that passes between its sides, and it wasn't relaxed. Another termination of this face needn't have one. Such a field tilts a slab's levels, and makes its energy depend on its thickness. So its figures are unreliable, and none is given as a value.", "The remaining notes are on the crystal's structure and ground state.", "The crystal's relaxation began in space group C222_1 with 10 atoms in the primitive cell, and didn't keep that symmetry.", "Without a U, the gap in r²SCAN of a compound with moments on an open d shell can be several times too narrow."], "on_the_method": {"known_error": "None applies, since it gives no value."}}, "run_times": {"this_property": ["The learned potential PET-OMat, first guess at the structure, which DFT may not use (20 atoms): 7 s on 4 vCPUs (AMD EPYC).", "The learned potential PET-OMat, screening and relaxations of candidate slabs, 5 runs (at most 96 atoms): from 53 s (1 face) to 3.6 min (13 faces) on 16 vCPUs (AMD EPYC), summing to 8.8 min.", "r²SCAN single point, 17 runs (spin-polarised): from 26 s (40 atoms, 4 k-points, cell with vacuum) to 9.4 min (60 atoms, 48 k-points, cell with vacuum) on 16 vCPUs, summing to 52 min.", "r²SCAN single point (100 atoms, 30 k-points, spin-polarised, cell with vacuum): 9.4 min on 32 vCPUs (Intel Xeon).", "r²SCAN relaxation in a fixed cell, 2 runs (9 k-points, spin-polarised, cell with vacuum): 78 s (40 atoms, 5 steps) and 98 s (60 atoms, 4 steps) on 16 vCPUs (Intel Xeon).", "r²SCAN single point with band energies, 2 runs (spin-polarised): 16 s (10 atoms, 100 k-points, bands at 1 k-point) and 4.5 min (60 atoms, 12 k-points, bands at 17 k-points, cell with vacuum) on 16 vCPUs (Intel Xeon).", "r²SCAN single point with band energies (10 atoms, 36 k-points, bands at 1 k-point, spin-polarised): 21 s on 4 vCPUs (Intel Xeon).", "HSE06 single point with band energies (10 atoms, 36 k-points, bands at 4 k-points, spin-polarised): 51 s on 16 vCPUs (Intel Xeon).", "HSE06 single point (40 atoms, 4 k-points, spin-polarised, cell with vacuum): 2.9 min on 16 vCPUs (Intel Xeon).", "Together these used 24 vCPU-hours.", "These runs were for 5 cuts of its faces together."]}}